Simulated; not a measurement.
{"formula": "Ca3Fe2Ni4", "space_group": "C2/m", "property": "electric field gradients and quadrupole couplings", "method": {"name": "r²SCAN", "program": "our DFT code", "known_error": "In our tests on 74 crystals, none a known magnet or with a U, 83 quadrupole couplings lay typically 10% from the measured ones, but small ones can be far off, and in four salts with nearly degenerate d orbitals Fe's Mössbauer splittings were mostly 1.6 to 3 times too large."}, "notes": ["The gradients are for atoms at rest. Vzz is the tensor's principal value of largest size. A coupling is the size of eQVzz/h, for the isotope's tabulated quadrupole moment Q (Stone, IAEA, INDC(NDS)-0833, 2021). A site's number counts its element's sites in the structure's order.", "The gradients are those of the magnetic state, whose order, uneven filling of the orbitals or slight distortion can give a site a gradient or an asymmetry that the structure's symmetry forbids. Where it makes a site's atoms differ, the largest is given. An NQR line leaves out the hyperfine field of that order, which would split it.", "The remaining notes are on the crystal's structure and ground state.", "r²SCAN puts the magnetic metals Cr, Fe and Co too low in energy beside many of their compounds, so one that has been made can seem unstable, most of all where that element is among its competing phases.", "r²SCAN can give a metal moments that are too large, or that the real one lacks, and can choose the wrong order."], "caution": "Some of these results are doubtful; see the notes after them.", "structure": {"cell": {"a": 10.326, "b": 4.015, "c": 8.069, "beta": 103.82}, "sites": [["Ca", "2a", 0, 0, 0], ["Ca", "4i", 0.3715, 0, 0.6247], ["Fe", "4i", 0.3261, 0, 0.2176], ["Ni", "4i", 0.0809, 0, 0.6335], ["Ni", "4i", 0.2572, 0, 0.9169]], "relaxed_in": "r²SCAN", "starting_structure": "a calculated one from the Alexandria database"}, "values": {"sites": {"Ca1": {"Vzz_1e21_V_per_m2": -3.84, "asymmetry": 0.2, "Vzz_axis": "towards a neighbouring Ni", "isotope": "43Ca", "quadrupole_coupling_size_MHz": 3.79, "highest_NQR_line_MHz": 0.808}, "Ca2": {"Vzz_1e21_V_per_m2": -3.55, "asymmetry": 0.66, "Vzz_axis": "at 20° to its shortest bond (to Ni)", "isotope": "43Ca", "quadrupole_coupling_size_MHz": 3.5, "highest_NQR_line_MHz": 0.716}, "Fe": {"Vzz_1e21_V_per_m2": 7.2, "asymmetry": 0.64}, "Ni1": {"Vzz_1e21_V_per_m2": -2.62, "asymmetry": 0.1, "isotope": "61Ni", "quadrupole_coupling_size_MHz": 10.3, "highest_NQR_line_MHz": 5.15}, "Ni2": {"Vzz_1e21_V_per_m2": 3.27, "asymmetry": 0.06, "isotope": "61Ni", "quadrupole_coupling_size_MHz": 12.8, "highest_NQR_line_MHz": 6.41}}}, "ground_state": {"method": "r²SCAN", "program": "our DFT code", "energy_above_hull_meV_per_atom": 87, "magnetic_order": "antiferromagnetic"}, "notes_on_the_results": {"notes": ["The gradient at Ni1 and Ni2 is less sure than the known error says. In our repeats of gradients over 0.3 × 10²¹ V/m² that passed our other checks, our DFT code's and VASP's sizes differed by over a quarter at 17 of 48 sites of Ni and 12 of 44 of Ir, against 4% of all others.", "At Fe, Ni1 and Ni2, a coarser mesh of k-points may change the gradient by up to a quarter, or by 0.04 × 10²¹ V/m² where it is small."]}, "run_times": {"this_property": ["Our DFT code, r²SCAN single point with electric field gradients, 2 runs (18 atoms, spin-polarised): 81 s (288 k-points) and 2.4 min (648 k-points) on 16 vCPUs."]}}